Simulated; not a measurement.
{"formula": "Sr6CaSn(BO3)6", "space_group": "R-3", "property": "lattice thermal conductivity", "of": {"temperature_K": 600}, "method": {"name": "the phonons' Boltzmann equation with three-phonon, four-phonon and isotope scattering, and wave-like tunnelling between branches, on forces from r²SCAN", "program": "The DFT code, phono3py 4.13 and FourPhonon 1.3, with our own scripts for the force constants", "known_error": "In our test of r²SCAN near 300 K on 7 crystals with such strongly damped phonons, it was typically a factor of 1.4 from the measured value, and mostly too low."}, "notes": ["Sr and Ca are ordered here on sites with like surroundings, over which a real sample may mix them at random. The conductivity is the ordered model's. Scattering by disorder is left out, so the disordered alloy's may be several times lower, above all where it mixes unlike masses.", "The conductivity is a mean over directions, for the perfect lattice as it is at 0 K, whether or not that survives to this temperature.", "The force constants were fitted to the forces in 48 randomly displaced supercells, with Born charges found by perturbation theory with r²SCAN.", "The strongest bonds set the cubic forces' share, which says little of a loosely held atom.", "The carriers' medians are weighted by the heat that each mode carries, and that of the free path needn't be the product of the other two. These medians follow whichever modes still carry the heat, so more scattering can raise them.", "Branches are counted from the lowest at each wavevector.", "The phonons' mesh has 135 wavevectors, and a listed mode's share of the heat is that of all its equivalent wavevectors together. The modes nearest Γ also stand for the longer waves that the mesh misses, so their shares, and those of the lowest frequencies, depend on the mesh. The four-phonon rates are sampled at random, so the lifetime and share of a mode that is scattered mostly that way can be far off.", "Tunnelling between branches is in the conductivity, and is left out of the shares of the heat and of the medians.", "The grains' walls are taken to scatter every phonon. The values by axis within one grain have the bulk crystal's tunnelling.", "An element's sites are numbered in the order in which the structure lists them.", "Wavevectors q are in the reciprocal axes of the conventional cell.", "The values leave out spin–orbit coupling.", "The remaining notes are on the crystal's structure and ground state.", "The gap in r²SCAN is typically 20 to 30% too narrow, by our tests."], "caution": "Some of these results are doubtful; see the notes after them.", "structure": {"cell": {"a": 12.309, "c": 9.203}, "sites": [["Sr", "18f", 0.034, 0.466, 0.3078], ["Ca", "3a", 0, 0, 0], ["Sn", "3b", 0, 0, 0.5], ["B", "18f", 0.0575, 0.1929, 0.2402], ["O", "18f", 0.0091, 0.2636, 0.188], ["O", "18f", 0.031, 0.8675, 0.1598], ["O", "18f", 0.0362, 0.1587, 0.388]], "relaxed_in": "r²SCAN", "starting_structure": "a calculated one from the Materials Cloud three-dimensional crystals database, as copied in the data set Massive Atomic Diversity"}, "values": {"conductivity_W_per_m_K": 1.1, "conductivity_by_axis_W_per_m_K": {"a": 1.0, "b": 1.0, "c": 1.3}, "isotopically_pure_conductivity_W_per_m_K": 1.1, "conductivity_in_100_nm_grains_W_per_m_K": 1.0, "conductivity_by_axis_within_one_100_nm_grain_W_per_m_K": {"a": 0.96, "b": 0.96, "c": 1.2}, "frequency_below_which_heat_is_carried_in_100_nm_grains_cm-1": {"50%": 53, "90%": 216}, "percent_of_heat_by_the_lowest_three_branches_in_100_nm_grains": 75, "lattice_thermal_diffusivity_mm2_per_s": 0.38, "isochoric_heat_capacity_MJ_per_m3_K": 2.85, "heat_carriers": {"median_free_path_nm": 6.7, "median_speed_km_per_s": 2.8, "median_lifetime_ps": 1.9, "percent_of_heat_capacity_that_carries_half_the_heat": 0.43}, "frequency_below_which_heat_is_carried_cm-1": {"50%": 51, "90%": 198}, "percent_of_heat_by_frequency_cm-1": {"0 to 50": 49, "50 to 100": 31, "100 to 150": 7, "150 to 200": 3, "200 to 250": 2, "250 to 300": 2, "300 to 350": 2, "over 350": 3}, "percent_of_heat_by_branch": {"1": 32, "2": 31, "3": 14, "4": 0, "5": 1, "6": 0, "7 to 96": 21}, "modes_that_carry_the_most_heat": [{"branch": 2, "at": "q = (0, 1/3, 1/5)", "equivalent_wavevectors": 6, "frequency_cm-1": 39, "speed_km_per_s": 3.0, "lifetime_ps": 6.1, "percent_of_heat": 7.6}, {"branch": 2, "at": "q = (1/3, 0, 0)", "equivalent_wavevectors": 6, "frequency_cm-1": 36, "speed_km_per_s": 3.4, "lifetime_ps": 3.5, "percent_of_heat": 6.7}, {"branch": 1, "at": "q = (1/3, 0, 0)", "equivalent_wavevectors": 6, "frequency_cm-1": 29, "speed_km_per_s": 2.7, "lifetime_ps": 5.4, "percent_of_heat": 6.7}, {"branch": 3, "at": "q = (1/3, 0, 0)", "equivalent_wavevectors": 6, "frequency_cm-1": 53, "speed_km_per_s": 4.6, "lifetime_ps": 1.7, "percent_of_heat": 6.4}, {"branch": 1, "at": "q = (0, 1/3, 1/5)", "equivalent_wavevectors": 6, "frequency_cm-1": 37, "speed_km_per_s": 2.9, "lifetime_ps": 5.6, "percent_of_heat": 6.1}, {"branch": 2, "at": "q = (1/3, 0, 1/5)", "equivalent_wavevectors": 6, "frequency_cm-1": 39, "speed_km_per_s": 3.1, "lifetime_ps": 2.9, "percent_of_heat": 3.9}, {"branch": 1, "at": "q = (1/3, 0, 1/5)", "equivalent_wavevectors": 6, "frequency_cm-1": 38, "speed_km_per_s": 3.0, "lifetime_ps": 3.1, "percent_of_heat": 3.9}, {"branch": 2, "at": "q = (0, 0, 1/5)", "equivalent_wavevectors": 2, "frequency_cm-1": 24, "speed_km_per_s": 3.2, "lifetime_ps": 9.0, "percent_of_heat": 3.5}], "heat_capacity_weighted_anharmonic_linewidth_percent_of_frequency": 6.8, "that_linewidth_without_four_phonon_scattering_percent": 4.5, "cubic_forces_at_classical_thermal_displacements_percent_of_harmonic": 19, "four_phonon_percent_of_heat_carrying_phonons_scattering": 22, "tunnelling_percent_of_conductivity": 51}, "ground_state": {"method": "r²SCAN", "program": "dft", "energy_above_hull_meV_per_atom": 0, "magnetic_order": "none"}, "notes_on_the_results": {"notes": ["The conductivity would be 16% higher without four-phonon scattering, and unchanged in the relaxation-time approximation.", "Our own correction for the longest sound waves, which phono3py's mesh samples poorly, gives 10% of the conductivity.", "Tunnelling isn't calculated again for the mean values without four-phonon scattering, with one isotope of each element and in grains, but is held at 0.55 W/(m K).", "By the fitted force constants, the lowest optical mode at Γ is 86 cm⁻¹, with 79% of its kinetic energy on Sr and 11% on O; and the lowest mode of the waves that double the cell, at q = (1/2, 0, 1/2), is 61 cm⁻¹, with 61% of its kinetic energy on Sr, 20% on O (11% on O3) and 15% on Sn.", "At 600 K its phonons are strongly damped. Heat then also shifts their frequencies, which is left out, and can change the value by a third or more.", "A separate calculation of its harmonic spectrum, by frozen waves, found no imaginary mode at its own wavevectors."]}, "run_times": {"this_property": ["Drawing of randomly displaced supercells: 3 s on 4 vCPUs (Intel Xeon).", "r²SCAN single point, 50 runs: from 11 s (96 atoms, 4 k-points) to 59 s (160 atoms, 2×2×2 k-mesh) on 16 vCPUs (AMD EPYC), summing to 16 min.", "r²SCAN single point, 2 runs (96 atoms, 2 k-points): 21 to 22 s each on 4 vCPUs (AMD EPYC).", "r²SCAN DFPT permittivity and Born charges with their ground state (32 atoms, 3×3×3 k-mesh, further k-points of its own for the field's response): 24 s on 16 vCPUs (AMD EPYC).", "phono3py and FourPhonon, phonon Boltzmann transport with three-phonon scattering and randomly sampled four-phonon processes, after a fit of force constants to given forces (32 atoms, 135 three-phonon q-points): 4.5 min on 16 vCPUs (AMD EPYC).", "Together these used 5.6 vCPU-hours."]}}